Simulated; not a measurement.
{"formula": "CaAlF5", "space_group": "Immm", "property": "band gap under pressure", "method": {"name": "r²SCAN, from cells of slightly less and more volume with the shape and atoms relaxed, at 0 K", "program": "dft", "known_error": "In our tests of r²SCAN on nine mostly stiff crystals without moments, the gap's dE/d ln V was on average 1.0 eV from the measured one and its dE/dP 7 meV per GPa, though a soft crystal's error per GPa can be many times that."}, "notes": ["The remaining notes are on the crystal's structure and ground state.", "The gap of a halide in r²SCAN is typically 25 to 35% too narrow, by our tests."], "structure": {"cell": {"a": 3.684, "b": 6.4, "c": 7.917}, "sites": [["Ca", "2a", 0, 0, 0], ["Al", "2c", 0.5, 0.5, 0], ["F", "2d", 0.5, 0, 0.5], ["F", "4h", 0, 0.2843, 0.5], ["F", "4i", 0, 0, 0.2771]], "relaxed_in": "r²SCAN", "starting_structure": "a calculated one from the Alexandria database"}, "values": {"gap_slope_with_pressure_meV_per_GPa": 56.8, "gap_slope_with_log_volume_eV": -5.03, "least_direct_gap_slope_with_log_volume_eV": -4.82, "hydrostatic_bulk_modulus_GPa": 88.6}, "ground_state": {"method": "r²SCAN", "program": "dft", "energy_above_hull_meV_per_atom": 16, "band_gap_eV": 8.01, "magnetic_order": "none"}, "notes_on_the_results": {"notes": ["With 2% less and more volume (steps of 0.02 in ln V), and the shape and atoms relaxed, the pressure changes by +1.85 and −1.69 GPa, which is a bulk modulus of 88.6 GPa. Each 1% of volume changes a by 0.23%, b by 0.49% and c by 0.28%.", "The r²SCAN gap changes by +100 meV when squeezed and by −101 meV when stretched, so dE/d ln V is −5.03 eV and dE/dP is 56.8 meV per GPa.", "The least direct gap changes by +96 meV when squeezed and by −97 meV when stretched, so its dE/d ln V is −4.82 eV and its dE/dP is 54.4 meV per GPa.", "The remaining notes are on the crystal's structure and ground state.", "Another structure of this formula, a measured one (COD 1000300) in space group C2/c, lies 11 meV per atom below the crystal."]}, "run_times": {"this_property": ["r²SCAN relaxation in a fixed cell, 6 runs (7 atoms, 432 k-points): from 4 s (3 steps) to 18 s (4 steps) on 16 vCPUs (Intel Xeon), summing to 51 s.", "r²SCAN single point with band energies, 3 runs (7 atoms, 96 k-points): from 6 s to 13 s (both of those: bands at 52 k-points) on 4 vCPUs (Intel Xeon), summing to 25 s.", "Together these used 15 vCPU-minutes."]}}